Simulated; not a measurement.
{"formula": "CsAuPSe2S", "space_group": "C2/m", "property": "relaxed structure and formation energy", "method": {"name": "r²SCAN+rVV10", "program": "dft"}, "notes": ["The values with spin–orbit coupling rest on a further run, with no atom moved. All the others leave it out.", "The hull is built from a list of measured and predicted phases of these elements, in the same method. Most of those were relaxed by a learned potential and then loosely by DFT, which in a few left the potential's cell as it was.", "In our tests the cohesive energies of 22 transition metals missed by 0.4 eV per atom on average, and a compound carries its elements' errors in proportion.", "Our list of phases has no other structure of this formula, so none was compared.", "The gap in r²SCAN+rVV10 is typically 20 to 30% too narrow, by our tests."], "values": {"formation_energy_eV_per_atom": -0.638, "energy_above_hull_meV_per_atom": 0, "cohesive_energy_eV_per_atom": 3.41, "band_gap_eV": 1.48, "gap_is_direct": false, "least_direct_gap_eV": 1.51, "density_g_per_cm3": 5.27, "volume_Å3_per_atom": 28.95, "magnetic_order": "none", "formation_energy_with_spin_orbit_eV_per_atom": -0.63, "band_gap_with_spin_orbit_eV": 1.46, "least_direct_gap_with_spin_orbit_eV": 1.48, "dimensions_of_bonding": 3, "is_polar": false, "nearest_neighbours_Å": {"P–S": 1.98, "P–Se": 2.24, "Au–Se": 2.41, "Cs–S": 3.56}, "neighbours": {"Cs": "3 S (1 at 3.56 and 2 at 3.66 Å) and 6 Se (2 at 3.68, 2 at 3.70 and 2 at 3.78 Å)", "Au": "2 Se at 2.41 Å (179° apart)", "P": "1 S at 1.98 Å, 2 Se at 2.24 Å and 1 P at 2.26 Å", "Se": "1 P at 2.24 Å, 1 Au at 2.41 Å (P–Se–Au 98°) and 3 Cs (1 at 3.68, 1 at 3.70 and 1 at 3.78 Å)", "S": "1 P at 1.98 Å and 3 Cs (1 at 3.56 and 2 at 3.66 Å)"}, "shortest_distances_of_other_pairs_Å": {"Au–Au": 3.6, "Cs–Au": 3.96, "Cs–P": 4.21}, "lowest_mixture_of_other_formulas": [{"formula": "Cs2Au2P2Se6", "space_group": "C2/m", "share_of_atoms": 0.667, "formation_energy_eV_per_atom": -0.592, "structure_is_from": "OQMD"}, {"formula": "Cs2Au2P2S6", "space_group": "C2/m", "share_of_atoms": 0.333, "formation_energy_eV_per_atom": -0.73, "structure_is_from": "OQMD"}], "energy_above_that_mixture_meV_per_atom": 0}, "structure": {"cell": {"a": 12.617, "b": 7.316, "c": 8.141, "beta": 112.42}, "sites": [["Cs", "4i", 0.2038, 0, 0.7573], ["Au", "4g", 0, 0.2457, 0], ["P", "4i", 0.4751, 0, 0.351], ["Se", "8j", 0.0668, 0.248, 0.3202], ["S", "4i", 0.3063, 0, 0.2296]], "relaxed_in": "r²SCAN+rVV10", "before_relaxation": {"source": "a calculated one from the Open Quantum Materials Database", "space_group": "C2/m", "cell": {"a": 13.339, "b": 7.511, "c": 8.349, "beta": 111.63}, "sites": [["Cs", "4i", 0.2092, 0, 0.7403], ["Au", "4g", 0, 0.2633, 0], ["P", "4i", 0.4706, 0, 0.3523], ["Se", "8j", 0.0541, 0.2508, 0.3123], ["S", "4i", 0.3112, 0, 0.2448]]}}, "notes_on_the_results": {"notes": ["DFT reaches this structure both by itself and after a learned potential has taken the relaxation's first steps. No distortion of lower symmetry was looked for, except any that an order of spins or orbitals brings, so the crystal may be unstable against one.", "The formation energy is relative to bcc Cs, fcc Au, black P (measured enthalpies usually start from red P or else from white P, which lies higher), trigonal Se and orthorhombic S₈.", "No moments survive from a start with parallel spins.", "The band gap is indirect, from a point near k = (0.25, 0, −0.31) to a point near k = (0.13, 0, −0.5). At their nearest, the two edges' k-points lie 0.19 Å⁻¹ apart. The least direct gap lies at a point near k = (0.12, 0, −0.48). Here k is in the reciprocal axes of the conventional cell."], "on_the_method": {"known_error": "On compounds with a large volume per atom in our tests, it missed measured formation enthalpies by 0.06 eV per atom and volumes by 1.7% on average. Its competing phases and elements may have used any of our builds. Put on one zero, their energies agreed within 0.13 meV per atom in nine of ten, but about one magnetic run in fifty ended in another state."}}, "run_times": {"relaxation_and_ground_state": ["The learned potential PET-MAD, first guess at the structure, which DFT may not use (12 atoms): 13 s on 4 vCPUs (AMD EPYC).", "r²SCAN+rVV10 single point, 3 runs (12 atoms): from 15 s (24 k-points) to 24 s (3×3×3 k-mesh, spin-polarised) on 4 vCPUs (Intel Xeon), summing to 61 s.", "r²SCAN+rVV10 single point (12 atoms, 5×5×5 k-mesh): 8 s on 16 vCPUs (AMD EPYC).", "r²SCAN+rVV10 relaxation, 3 runs (12 atoms): from 8 s (18 k-points, 7 steps) to 13 s (24 k-points, 2 steps) on 16 vCPUs, summing to 30 s.", "r²SCAN+rVV10 single point with band energies, 3 runs (12 atoms, 30 k-points): from 7 s (bands at 34 k-points) to 14 s (bands at 69 k-points) on 16 vCPUs, summing to 31 s.", "r²SCAN+rVV10+SOC single point with band energies (12 atoms, 24 k-points, bands at 12 k-points): 18 s on 16 vCPUs (Intel Xeon).", "Together these used 28 vCPU-minutes."]}}